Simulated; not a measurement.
{"formula": "CaRh2", "space_group": "Fd-3m", "property": "band gap", "method": {"name": "HSE06, without phonons or spin–orbit coupling", "program": "dft", "known_error": "In our tests HSE06 closed several narrow gaps, of up to 0.3 eV, and an optical one of 0.75 eV. A zero can also be false where the real crystal has a lower symmetry."}, "notes": ["The remaining notes are on the crystal's structure and ground state.", "A real form can lie above another if it is made at high pressure or temperature. DFT can also misrank two forms, as r²SCAN puts rutile above anatase, and hcp Co above bcc."], "caution": "The crystal's structure or ground state is in some doubt; see the notes after the results.", "values": {"band_gap_eV": 0.0}, "measured": ["Measured: band gap 0 eV (a metal, no gap).", "Measured: band gap 0 eV (C15, a metal, no gap)."], "structure": {"origin_choice": 2, "cell": {"a": 7.502}, "sites": [["Ca", "8a", 0.125, 0.125, 0.125], ["Rh", "16d", 0.5, 0.5, 0.5]], "relaxed_in": "r²SCAN", "starting_structure": "a calculated one from the Materials Project"}, "ground_state": {"method": "r²SCAN", "program": "dft", "energy_above_hull_meV_per_atom": 7, "band_gap_eV": 0.0, "magnetic_order": "none"}, "notes_on_the_results": {"notes": ["The remaining notes are on the crystal's structure and ground state.", "The crystal lies 7 meV per atom above another structure of this formula, one built by analogy with a form of Ca₂RhAl₃, in space group P6_3/mmc."]}, "run_times": {"this_property": ["HSE06 single point with band energies (6 atoms, 5×5×5 k-mesh, bands at 3 k-points): 21 s on 16 vCPUs (AMD EPYC)."]}}